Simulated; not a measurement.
{"formula": "ZnTa2O6", "space_group": "Pbcn", "property": "Raman spectrum", "method": {"name": "harmonic modes at Γ, from force constants, Born charges and Raman tensors by perturbation theory in r²SCAN, with Placzek's formula for a powder's areas at 532 nm and 300 K, off resonance", "program": "The DFT code, with our own scripts for the modes, their symmetries and their areas", "known_error": "In our tests on 40 insulators, half of 110 measured Raman lines were met within 1.4%, and nine in ten within 7%; the line of largest area was the one that is measured strongest in 8 of 10 crystals (whose spectra we took from memory), and no efficiency was set against a measured one."}, "notes": ["Strongest means of largest area. Widths aren't calculated, and a narrow line may stand taller.", "Only a few kinds of bond are examined in naming a mode's motion, so it may also stretch others.", "The values leave out spin–orbit coupling.", "The remaining notes are on the crystal's structure and ground state.", "In a wide-gap oxide of Ti, V, Nb, Ta, Mo or W, the gap in r²SCAN is typically 0 to 15% below the measured edge of absorption, by our tests."], "caution": "Some of these results are doubtful; see the notes after them.", "structure": {"cell": {"a": 4.707, "b": 17.119, "c": 5.059}, "sites": [["Zn", "4c", 0, 0.1022, 0.25], ["Ta", "4c", 0, 0.444, 0.25], ["Ta", "4c", 0, 0.7802, 0.25], ["O", "8d", 0.2187, 0.4646, 0.5719], ["O", "8d", 0.2299, 0.1286, 0.5987], ["O", "8d", 0.239, 0.2106, 0.0738]], "relaxed_in": "r²SCAN", "starting_structure": "a measured one from the Crystallography Open Database"}, "values": {"lines_allowed_by_symmetry": 54, "strongest_line_cm-1": 714, "strongest_line_percent_of_area": 10, "strongest_line_efficiency_1e-9_per_cm_per_sr": 130, "total_efficiency_1e-9_per_cm_per_sr": 1300, "lines": [{"frequency_cm-1": 32, "symmetry": "B3g", "area_percent_of_strongest": null, "kinetic_energy_and_motion": "Ta 92%"}, {"frequency_cm-1": 49, "symmetry": "B1g", "area_percent_of_strongest": null, "kinetic_energy_and_motion": "Ta 77%"}, {"frequency_cm-1": 76, "symmetry": "B1g", "area_percent_of_strongest": 65, "kinetic_energy_and_motion": "Ta 85%"}, {"frequency_cm-1": 102, "symmetry": "B3g", "area_percent_of_strongest": 3, "kinetic_energy_and_motion": "Ta 62%, Zn 35%"}, {"frequency_cm-1": 102, "symmetry": "B2g", "area_percent_of_strongest": 7, "kinetic_energy_and_motion": "Ta 81%"}, {"frequency_cm-1": 103, "symmetry": "Ag", "area_percent_of_strongest": 73, "kinetic_energy_and_motion": "Ta 52%, Zn 44%"}, {"frequency_cm-1": 125, "symmetry": "B2g", "area_percent_of_strongest": 5, "kinetic_energy_and_motion": "Zn 61%, Ta 29%"}, {"frequency_cm-1": 139, "symmetry": "B1g", "area_percent_of_strongest": 19, "kinetic_energy_and_motion": "Zn 52%, O 24%, Ta 24%"}, {"frequency_cm-1": 141, "symmetry": "B3g", "area_percent_of_strongest": 4, "kinetic_energy_and_motion": "Zn 52%, Ta 43%"}, {"frequency_cm-1": 153, "symmetry": "B1g", "area_percent_of_strongest": 2, "kinetic_energy_and_motion": "Zn 59%, Ta 37%"}, {"frequency_cm-1": 154, "symmetry": "B3g", "area_percent_of_strongest": 4, "kinetic_energy_and_motion": "O 69%, Ta 16%, Zn 15%"}, {"frequency_cm-1": 156, "symmetry": "Ag", "area_percent_of_strongest": 33, "kinetic_energy_and_motion": "Ta 62%, Zn 25%"}, {"frequency_cm-1": 166, "symmetry": "B3g", "area_percent_of_strongest": 12, "kinetic_energy_and_motion": "Zn 54%, Ta 32%"}, {"frequency_cm-1": 181, "symmetry": "B1g", "area_percent_of_strongest": "<1", "kinetic_energy_and_motion": "O 64%, Ta 29%"}, {"frequency_cm-1": 187, "symmetry": "B1g", "area_percent_of_strongest": 27, "kinetic_energy_and_motion": "Ta 40%, Zn 32%, O 28%"}, {"frequency_cm-1": 205, "symmetry": "B3g", "area_percent_of_strongest": 2, "kinetic_energy_and_motion": "O 73%, Ta 24%"}, {"frequency_cm-1": 211, "symmetry": "Ag", "area_percent_of_strongest": 11, "kinetic_energy_and_motion": "Ta 67%, Zn 27%"}, {"frequency_cm-1": 216, "symmetry": "B3g", "area_percent_of_strongest": 6, "kinetic_energy_and_motion": "Ta 55%, O 32%"}, {"frequency_cm-1": 220, "symmetry": "B2g", "area_percent_of_strongest": 39, "kinetic_energy_and_motion": "Ta 67%, Zn 28%"}, {"frequency_cm-1": 237, "symmetry": "B1g", "area_percent_of_strongest": 4, "kinetic_energy_and_motion": "O 80%, Ta 18%"}, {"frequency_cm-1": 258, "symmetry": "Ag", "area_percent_of_strongest": 11, "kinetic_energy_and_motion": "O 93%"}, {"frequency_cm-1": 267, "symmetry": "B1g", "area_percent_of_strongest": 2, "kinetic_energy_and_motion": "O 42%, Ta 42%, Zn 15%"}, {"frequency_cm-1": 277, "symmetry": "B3g", "area_percent_of_strongest": 3, "kinetic_energy_and_motion": "Ta 43%, O 35%, Zn 22%"}, {"frequency_cm-1": 297, "symmetry": "B3g", "area_percent_of_strongest": 18, "kinetic_energy_and_motion": "O 91%"}, {"frequency_cm-1": 300, "symmetry": "Ag", "area_percent_of_strongest": 35, "kinetic_energy_and_motion": "O 97%"}, {"frequency_cm-1": 305, "symmetry": "B1g", "area_percent_of_strongest": 17, "kinetic_energy_and_motion": "O 74%, Ta 17%"}, {"frequency_cm-1": 309, "symmetry": "B2g", "area_percent_of_strongest": 2, "kinetic_energy_and_motion": "O 99%"}, {"frequency_cm-1": 353, "symmetry": "B2g", "area_percent_of_strongest": 25, "kinetic_energy_and_motion": "O 95%"}, {"frequency_cm-1": 367, "symmetry": "B1g", "area_percent_of_strongest": "<1", "kinetic_energy_and_motion": "O 85%"}, {"frequency_cm-1": 392, "symmetry": "Ag", "area_percent_of_strongest": 70, "kinetic_energy_and_motion": "O 94%"}, {"frequency_cm-1": 393, "symmetry": "B2g", "area_percent_of_strongest": 4, "kinetic_energy_and_motion": "O 97%"}, {"frequency_cm-1": 400, "symmetry": "B3g", "area_percent_of_strongest": 22, "kinetic_energy_and_motion": "O 93%; stretches Zn–O and Ta–O"}, {"frequency_cm-1": 405, "symmetry": "B1g", "area_percent_of_strongest": 7, "kinetic_energy_and_motion": "O 88%; stretches Zn–O and Ta–O"}, {"frequency_cm-1": 411, "symmetry": "B3g", "area_percent_of_strongest": "<1", "kinetic_energy_and_motion": "O 87%; stretches Ta–O"}, {"frequency_cm-1": 415, "symmetry": "Ag", "area_percent_of_strongest": 41, "kinetic_energy_and_motion": "O 98%"}, {"frequency_cm-1": 441, "symmetry": "B2g", "area_percent_of_strongest": 2, "kinetic_energy_and_motion": "O 99%"}, {"frequency_cm-1": 470, "symmetry": "B3g", "area_percent_of_strongest": 5, "kinetic_energy_and_motion": "O 99%; stretches Ta–O"}, {"frequency_cm-1": 472, "symmetry": "Ag", "area_percent_of_strongest": 94, "kinetic_energy_and_motion": "O 100%; stretches Zn–O"}, {"frequency_cm-1": 481, "symmetry": "B1g", "area_percent_of_strongest": 16, "kinetic_energy_and_motion": "O 99%; stretches Ta–O"}, {"frequency_cm-1": 516, "symmetry": "B3g", "area_percent_of_strongest": "<1", "kinetic_energy_and_motion": "O 98%; stretches Ta–O"}, {"frequency_cm-1": 522, "symmetry": "B2g", "area_percent_of_strongest": 1, "kinetic_energy_and_motion": "O 97%; stretches Ta–O"}, {"frequency_cm-1": 535, "symmetry": "Ag", "area_percent_of_strongest": 12, "kinetic_energy_and_motion": "O 100%; stretches Ta–O"}, {"frequency_cm-1": 546, "symmetry": "B2g", "area_percent_of_strongest": 1, "kinetic_energy_and_motion": "O 93%; stretches Ta–O"}, {"frequency_cm-1": 590, "symmetry": "B1g", "area_percent_of_strongest": 19, "kinetic_energy_and_motion": "O 98%; stretches Ta–O"}, {"frequency_cm-1": 598, "symmetry": "B1g", "area_percent_of_strongest": "<1", "kinetic_energy_and_motion": "O 98%; stretches Ta–O"}, {"frequency_cm-1": 605, "symmetry": "Ag", "area_percent_of_strongest": 52, "kinetic_energy_and_motion": "O 99%; stretches Ta–O"}, {"frequency_cm-1": 632, "symmetry": "B3g", "area_percent_of_strongest": 40, "kinetic_energy_and_motion": "O 97%; stretches Ta–O"}, {"frequency_cm-1": 678, "symmetry": "B1g", "area_percent_of_strongest": 17, "kinetic_energy_and_motion": "O 98%; stretches Zn–O and Ta–O"}, {"frequency_cm-1": 678, "symmetry": "B3g", "area_percent_of_strongest": 10, "kinetic_energy_and_motion": "O 97%; stretches Zn–O and Ta–O"}, {"frequency_cm-1": 712, "symmetry": "B2g", "area_percent_of_strongest": 2, "kinetic_energy_and_motion": "O 97%; stretches Ta–O"}, {"frequency_cm-1": 714, "symmetry": "Ag", "area_percent_of_strongest": 100, "kinetic_energy_and_motion": "O 98%; stretches Ta–O"}, {"frequency_cm-1": 807, "symmetry": "B2g", "area_percent_of_strongest": 6, "kinetic_energy_and_motion": "O 96%; stretches Ta–O"}, {"frequency_cm-1": 820, "symmetry": "Ag", "area_percent_of_strongest": 15, "kinetic_energy_and_motion": "O 98%; stretches Ta–O"}, {"frequency_cm-1": 890, "symmetry": "B2g", "area_percent_of_strongest": 4, "kinetic_energy_and_motion": "O 99%; stretches Ta–O"}], "optical_modes_by_where_symmetry_allows_them": {"Raman": "12Ag + 15B1g + 12B2g + 15B3g", "infrared": "14B1u + 11B2u + 14B3u", "neither Raman nor infrared": "12Au"}, "mean_electronic_permittivity": 5.04}, "ground_state": {"method": "r²SCAN", "program": "dft", "energy_above_hull_meV_per_atom": 0, "magnetic_order": "none"}, "notes_on_the_results": {"notes": ["Its lines under 50 cm⁻¹ aren't counted among the strongest, in the shares or in the efficiencies. They lie close to the laser's own line, and their areas go nearly as the inverse square of an unsure frequency. As calculated, and in percent of the strongest line above 50 cm⁻¹, those areas are 2 at 32 and 2 at 49 cm⁻¹.", "The line at 472 cm⁻¹ is 94% as strong as the strongest, so a small error could make them change places.", "In the vibration at 714 cm⁻¹, with the largest move of an atom taken as 0.1 Å, the first-order changes of length include −0.04 to +0.09 Å for Ta–O (1.93 to 2.08 Å long, and changing most at 1.96) and −0.09 to −0.01 Å for Zn–O (1.97 to 2.35 Å long, and changing most at 1.97).", "A separate calculation of its harmonic spectrum, by frozen waves, found no imaginary mode at its own wavevectors."]}, "run_times": {"this_property": ["r²SCAN DFPT Γ-point phonons, permittivity and Born charges with their ground state (36 atoms, 24 k-points, further k-points of its own for the field's response): 2.3 min on 16 vCPUs (AMD EPYC).", "r²SCAN DFPT Raman tensors and χ⁽²⁾ with their ground state (36 atoms, 12 k-points, 40-point k-mesh for the density and further k-points of its own for the field's response): 4.1 min on 16 vCPUs (AMD EPYC).", "Together these used 1.7 vCPU-hours."]}}